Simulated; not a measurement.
{"material": "Cu(111) on WO₃(−101) (monoclinic tungsten trioxide structure)", "family": "metal films on oxides and halides", "design": {"metal": "Cu(111)", "substrate": "WO3(-101)"}, "interface": "Cu(111) on WO₃(−101) (monoclinic tungsten trioxide structure)", "metal_structure": "fcc", "model": "A clean film on a clean face, at 0 K. It is strained to a common cell with at least six of its atoms to a layer, and never to a smaller one or a multiple of that, even where the two lattices match, so it usually meets the face at many different sites. The work of adhesion is the work to part them, or twice the metal's surface energy if that is less. The contact angle follows from it by the Young–Dupré equation.", "method": "r²SCAN+rVV10 with PAW at 450 eV, in the DFT code. The learned potential PET-MAD searched for the face's reconstruction and the film's placing, and DFT relaxed the lowest that it found, with the ceramic's lower half held and the film's outer layers rigid. There is no dipole correction. Each material's crystal and surface energy, and an insulator's band edges, were calculated once beforehand, and aren't among this design's timed runs.", "check_against_measurements": {"summary": "The work of adhesion was compared with published wetting, mostly read at second hand (Harding 1970, Ogino 1973, Li 1992, Gladkikh 2015, and others). Nearly all is of liquid drops, whose works were divided by 0.78, the median ratio of the liquids' measured tensions to the calculated surface energies. On 46 pairs, changes were 0.73 J/m² off, against 0.84 for predicting none, but changes of substrate alone were no better than predicting none, and Fe, Co and Ni on silica came out about 1 J/m² too low. So the least change is supported only for a change of metal. A single contact angle, fitted to all pairs, does better, at 0.60. Pairs that reacted in the laboratory were left out, though some are allowed here, such as Ti on MgO. The angle was not scored, and the height and the barrier are unchecked. Three pairs that were found later, on Y₂O₃ and BaTiO₃, were missed by 0.4 to 0.6 J/m², and leave those figures nearly as they are. Only 16 of the listed crystals were compared, so the rest are unchecked, as are films of Sb, Bi and compounds.", "properties": {"work of adhesion": {"bar": "missed, with an error in a change of 0.73 J/m² where at most 0.45 was allowed, and 73% of signs right where 80% were needed", "least_change_taken_as_resolved": "0.8 J/m²"}}, "failed": {"a work of adhesion's change between two substrates": "an error in a change of 0.68 J/m², against a bar of 0.45 and 0.60 for predicting no change"}}, "warnings": ["A barrier below about 1 eV may be no barrier at all, since r²SCAN's Fermi level stops near its own conduction edge, which lies up to 0.8 eV below HSE06's.", "There is no Hubbard U, and no spin unless the metal is a magnet, so electrons that pass to the oxide's cations are poorly described."], "work_of_adhesion_J_per_m2": 0.72, "work_to_part_J_per_m2": 0.72, "work_to_part_before_sides_relax_J_per_m2": 1.51, "work_to_part_by_PET_MAD_J_per_m2": 0.71, "given_back_as_sides_relax_J_per_m2": {"film": 0.03, "ceramic": 0.76}, "contact_angle_degrees": 128, "metal_surface_energy_J_per_m2": 1.85, "ceramic_surface_energy_mean_of_both_faces_J_per_m2": 0.78, "first_layer_above_highest_ceramic_atom_angstrom": 1.44, "first_layer_to_nearest_ceramic_atom": {"Cu–W": {"least_angstrom": 3.4, "mean_angstrom": 4.11, "film_atoms": 21, "film_atoms_near_the_least": 9, "near_means_within_angstrom": 0.35}, "Cu–O": {"least_angstrom": 1.97, "mean_angstrom": 2.81, "film_atoms": 21, "film_atoms_near_the_least": 11, "near_means_within_angstrom": 0.35}}, "in_the_top_angstrom_of_a_cell_of_the_bare_face": "2 O", "area_angstrom2": 113.3, "film_principal_strains": [0.0332, -0.0492], "angle_as_laid_between_film_shortest_in_plane_bond_and_face_shortest_repeat_degrees": 0.0, "k_mesh": [4, 2, 1], "electron_barrier_with_HSE06_edges_eV": 0.02, "ceramic_HSE06_gap_on_its_mesh_eV": 3.1, "barrier_range_over_the_middle_atoms_eV": 0.64, "barrier_definition": "The bulk's HSE06 conduction edge, lined up on the electrostatic potential at the slab's middle atoms, less the slab's r²SCAN+rVV10 Fermi level. The range is the span of those atoms' line-ups. That span is between single sites of a thin, relaxed slab, and isn't the mean's error. In 173 test designs the innermost atoms alone moved the mean by at most about 0.25 eV.", "bulk_HSE06_and_r2SCAN_edges_seconds_on_16_CPUs": 1172, "crystals": ["WO₃ is indexed in P21/c, with a = 7.277 Å, b = 7.432 Å, c = 10.402 Å, β = 132.9°, as DFT relaxed it. It started from the Crystallography Open Database's entry 2106382, which PET-MAD relaxed first."], "structure_relaxed_by_PET_MAD": {"cell_angstrom": [[0.0, 7.432, 0.0], [-15.239, 0.0, 0.0], [0.0, 0.0, 35.233]], "elements": ["W", "W", "W", "W", "O", "O", "O", "O", "O", "O", "O", "O", "O", "O", "O", "O", "O", "O", "O", "O", "O", "O", "O", "O", "O", "O", "O", "O", "W", "W", "W", "W", "W", "W", "W", "W", "O", "O", "O", "O", "O", "O", "O", "O", "O", "O", "O", "O", "O", "O", "O", "O", "O", "O", "O", "O", "O", "O", "O", "O", "W", "W", "W", "W", "W", "W", "W", "W", "O", "O", "O", "O", "O", "O", "O", "O", "O", "O", "O", "O", "O", "O", "O", "O", "O", "O", "O", "O", "O", "O", "O", "O", "W", "W", "W", "W", "W", "W", "W", "W", "O", "O", "O", "O", "O", "O", "O", "O", "O", "O", "O", "O", "O", "O", "O", "O", "O", "O", "O", "O", "O", "O", "O", "O", "W", "W", "W", "W", "Cu", "Cu", "Cu", "Cu", "Cu", "Cu", "Cu", "Cu", "Cu", "Cu", "Cu", "Cu", "Cu", "Cu", "Cu", "Cu", "Cu", "Cu", "Cu", "Cu", "Cu", "Cu", "Cu", "Cu", "Cu", "Cu", "Cu", "Cu", "Cu", "Cu", "Cu", "Cu", "Cu", "Cu", "Cu", "Cu", "Cu", "Cu", "Cu", "Cu", "Cu", "Cu", "Cu", "Cu", "Cu", "Cu", "Cu", "Cu", "Cu", "Cu", "Cu", "Cu", "Cu", "Cu", "Cu", "Cu", "Cu", "Cu", "Cu", "Cu", "Cu", "Cu", "Cu", "Cu", "Cu", "Cu", "Cu", "Cu", "Cu", "Cu", "Cu", "Cu", "Cu", "Cu", "Cu", "Cu", "Cu", "Cu", "Cu", "Cu", "Cu", "Cu", "Cu", "Cu"], "positions_angstrom": [[-3.199, 3.783, 7.18], [-10.818, 3.783, 7.18], [-3.421, 0.087, 7.182], [-11.04, 0.087, 7.182], [-3.081, 5.615, 7.352], [-10.7, 5.615, 7.352], [-3.549, 0.102, 5.5], [-11.168, 0.102, 5.5], [-10.736, 3.643, 5.501], [-3.116, 3.643, 5.501], [-3.531, 1.896, 7.521], [-11.15, 1.896, 7.521], [-4.948, 3.947, 8.006], [-12.568, 3.947, 8.006], [-5.064, 7.19, 8.013], [-12.684, 7.19, 8.013], [-1.636, 0.184, 7.977], [-9.256, 0.184, 7.977], [-1.534, 3.516, 8.002], [-9.154, 3.516, 8.002], [-1.716, 5.498, 9.701], [-9.336, 5.498, 9.701], [-7.039, 3.962, 9.605], [-14.658, 3.962, 9.605], [-7.199, 7.054, 9.626], [-14.818, 7.054, 9.626], [-5.478, 1.789, 9.605], [-13.097, 1.789, 9.605], [-1.616, 7.284, 9.821], [-9.236, 7.284, 9.821], [-5.035, 3.512, 9.832], [-12.655, 3.512, 9.832], [-5.47, 7.227, 9.907], [-13.09, 7.227, 9.907], [-1.115, 3.585, 9.886], [-8.735, 3.585, 9.886], [-4.997, 5.517, 10.19], [-12.616, 5.517, 10.19], [-3.28, 3.38, 10.058], [-10.899, 3.38, 10.058], [-3.351, 0.192, 10.033], [-10.971, 0.192, 10.033], [-1.067, 1.796, 10.076], [-8.686, 1.796, 10.076], [-1.172, 7.16, 11.707], [-8.792, 7.16, 11.707], [-1.157, 3.978, 11.703], [-8.776, 3.978, 11.703], [-5.533, 3.433, 11.713], [-13.153, 3.433, 11.713], [-5.512, 0.277, 11.705], [-13.131, 0.277, 11.705], [-5.001, 5.64, 13.18], [-12.62, 5.64, 13.18], [-3.254, 0.377, 13.228], [-10.873, 0.377, 13.228], [-3.35, 3.508, 13.229], [-10.969, 3.508, 13.229], [-1.046, 1.931, 13.272], [-8.666, 1.931, 13.272], [-5.446, 3.93, 13.497], [-13.065, 3.93, 13.497], [-1.131, 0.16, 13.502], [-8.751, 0.16, 13.502], [-1.663, 3.876, 13.569], [-9.283, 3.876, 13.569], [-4.968, 0.214, 13.574], [-12.588, 0.214, 13.574], [-1.731, 5.645, 13.83], [-9.352, 5.648, 13.825], [-7.064, 7.246, 13.879], [-14.685, 7.246, 13.881], [-7.154, 4.079, 13.879], [-14.774, 4.079, 13.879], [-5.395, 1.927, 13.898], [-13.014, 1.929, 13.896], [-4.818, 3.999, 15.399], [-12.457, 3.999, 15.426], [-4.855, 7.208, 15.427], [-12.494, 7.214, 15.444], [-1.712, 0.3, 15.41], [-9.311, 0.307, 15.432], [-1.639, 3.455, 15.435], [-9.255, 3.468, 15.441], [-1.333, 5.575, 17.064], [-8.963, 5.585, 17.041], [-7.006, 3.646, 16.957], [-14.637, 3.66, 16.97], [-7.098, 7.505, 16.971], [-14.735, 7.481, 16.95], [-5.057, 1.864, 17.125], [-12.695, 1.862, 17.141], [-1.584, 7.416, 17.172], [-9.21, 7.406, 17.202], [-4.912, 3.713, 17.172], [-12.542, 3.722, 17.202], [-5.344, 7.394, 17.203], [-12.98, 7.404, 17.23], [-1.157, 3.664, 17.202], [-8.763, 3.663, 17.226], [-5.261, 5.57, 17.505], [-12.882, 5.571, 17.558], [-3.186, 3.778, 17.592], [-10.818, 3.78, 17.617], [-3.304, -0.058, 17.604], [-10.933, -0.051, 17.628], [-1.346, 1.848, 17.573], [-8.978, 1.865, 17.59], [-1.02, 7.188, 19.179], [-8.59, 7.168, 19.176], [-0.878, 3.962, 19.194], [-8.445, 4.064, 19.166], [-5.445, 3.589, 19.179], [-13.156, 3.505, 19.216], [-5.564, 0.197, 19.198], [-13.316, 0.219, 19.21], [-6.774, 5.652, 20.432], [-14.407, 5.595, 20.331], [-15.213, 7.368, 22.037], [-7.163, 7.728, 21.96], [-6.642, 3.464, 21.93], [-14.591, 3.698, 22.067], [-14.984, 1.872, 20.305], [-7.362, 1.943, 19.986], [-6.906, 3.845, 20.153], [-14.626, 3.731, 20.194], [-14.842, 0.001, 20.202], [-7.125, 0.148, 20.127], [-3.074, 7.038, 23.608], [-3.074, 2.091, 23.584], [-5.191, 0.698, 23.585], [-3.055, 4.567, 23.58], [-5.21, 3.191, 23.465], [-7.455, 1.683, 23.493], [-9.638, 0.271, 23.623], [-5.186, 5.66, 23.634], [-7.467, 4.183, 23.573], [-9.629, 2.751, 23.62], [-11.743, 1.389, 23.593], [-13.871, 0.004, 23.539], [-7.443, 6.612, 23.559], [-9.631, 5.232, 23.607], [-11.724, 3.869, 23.609], [-13.898, 2.466, 23.553], [-0.912, 1.035, 23.522], [-11.74, 6.342, 23.589], [-13.89, 4.962, 23.545], [-0.905, 3.5, 23.508], [-0.909, 5.982, 23.533], [-1.635, 7.281, 25.622], [-1.635, 2.322, 25.577], [-3.831, 0.897, 25.636], [-1.629, 4.802, 25.587], [-3.853, 3.371, 25.6], [-6.009, 1.968, 25.57], [-8.169, 0.542, 25.615], [-3.818, 5.849, 25.654], [-6.011, 4.433, 25.612], [-8.174, 2.997, 25.608], [-10.357, 1.584, 25.654], [-12.552, 0.182, 25.609], [-6.01, 6.915, 25.621], [-8.169, 5.487, 25.592], [-10.359, 4.064, 25.661], [-12.546, 2.657, 25.62], [-14.708, 1.263, 25.593], [-10.357, 6.542, 25.657], [-12.546, 5.141, 25.611], [-14.712, 3.735, 25.622], [-14.706, 6.207, 25.592], [-0.245, 0.062, 27.677], [-0.245, 2.54, 27.677], [-2.422, 1.124, 27.677], [-0.245, 5.017, 27.677], [-2.422, 3.602, 27.677], [-4.599, 2.186, 27.677], [-6.776, 0.77, 27.677], [-2.422, 6.079, 27.677], [-4.599, 4.663, 27.677], [-6.776, 3.248, 27.677], [-8.952, 1.832, 27.677], [-11.13, 0.416, 27.677], [-4.599, 7.141, 27.677], [-6.776, 5.725, 27.677], [-8.952, 4.309, 27.677], [-11.13, 2.894, 27.677], [-13.306, 1.478, 27.677], [-8.952, 6.787, 27.677], [-11.13, 5.371, 27.677], [-13.306, 3.956, 27.677], [-13.306, 6.433, 27.677], [-3.147, 7.259, 29.733], [-3.147, 2.304, 29.733], [-5.324, 0.888, 29.733], [-3.147, 4.781, 29.733], [-5.324, 3.366, 29.733], [-7.501, 1.95, 29.733], [-9.678, 0.534, 29.733], [-5.324, 5.843, 29.733], [-7.501, 4.427, 29.733], [-9.678, 3.012, 29.733], [-11.855, 1.596, 29.733], [-14.032, 0.18, 29.733], [-7.501, 6.905, 29.733], [-9.678, 5.489, 29.733], [-11.855, 4.074, 29.733], [-14.032, 2.658, 29.733], [-0.97, 1.242, 29.733], [-11.855, 6.551, 29.733], [-14.032, 5.135, 29.733], [-0.97, 3.72, 29.733], [-0.97, 6.197, 29.733]]}, "structure_relaxed_by_DFT": {"cell_angstrom": [[0.0, 7.432, 0.0], [-15.239, 0.0, 0.0], [0.0, 0.0, 35.233]], "elements": ["W", "W", "W", "W", "O", "O", "O", "O", "O", "O", "O", "O", "O", "O", "O", "O", "O", "O", "O", "O", "O", "O", "O", "O", "O", "O", "O", "O", "W", "W", "W", "W", "W", "W", "W", "W", "O", "O", "O", "O", "O", "O", "O", "O", "O", "O", "O", "O", "O", "O", "O", "O", "O", "O", "O", "O", "O", "O", "O", "O", "W", "W", "W", "W", "W", "W", "W", "W", "O", "O", "O", "O", "O", "O", "O", "O", "O", "O", "O", "O", "O", "O", "O", "O", "O", "O", "O", "O", "O", "O", "O", "O", "W", "W", "W", "W", "W", "W", "W", "W", "O", "O", "O", "O", "O", "O", "O", "O", "O", "O", "O", "O", "O", "O", "O", "O", "O", "O", "O", "O", "O", "O", "O", "O", "W", "W", "W", "W", "Cu", "Cu", "Cu", "Cu", "Cu", "Cu", "Cu", "Cu", "Cu", "Cu", "Cu", "Cu", "Cu", "Cu", "Cu", "Cu", "Cu", "Cu", "Cu", "Cu", "Cu", "Cu", "Cu", "Cu", "Cu", "Cu", "Cu", "Cu", "Cu", "Cu", "Cu", "Cu", "Cu", "Cu", "Cu", "Cu", "Cu", "Cu", "Cu", "Cu", "Cu", "Cu", "Cu", "Cu", "Cu", "Cu", "Cu", "Cu", "Cu", "Cu", "Cu", "Cu", "Cu", "Cu", "Cu", "Cu", "Cu", "Cu", "Cu", "Cu", "Cu", "Cu", "Cu", "Cu", "Cu", "Cu", "Cu", "Cu", "Cu", "Cu", "Cu", "Cu", "Cu", "Cu", "Cu", "Cu", "Cu", "Cu", "Cu", "Cu", "Cu", "Cu", "Cu", "Cu"], "positions_angstrom": [[-3.199, 3.783, 7.18], [-10.818, 3.783, 7.18], [-3.421, 0.087, 7.182], [-11.04, 0.087, 7.182], [-3.081, 5.615, 7.352], [-10.7, 5.615, 7.352], [-3.549, 0.102, 5.5], [-11.168, 0.102, 5.5], [-10.736, 3.643, 5.501], [-3.116, 3.643, 5.501], [-3.531, 1.896, 7.521], [-11.15, 1.896, 7.521], [-4.948, 3.947, 8.006], [-12.568, 3.947, 8.006], [-5.064, 7.19, 8.013], [-12.684, 7.19, 8.013], [-1.636, 0.184, 7.977], [-9.256, 0.184, 7.977], [-1.534, 3.516, 8.002], [-9.154, 3.516, 8.002], [-1.716, 5.498, 9.701], [-9.336, 5.498, 9.701], [-7.039, 3.962, 9.605], [-14.658, 3.962, 9.605], [-7.199, 7.054, 9.626], [-14.818, 7.054, 9.626], [-5.478, 1.789, 9.605], [-13.097, 1.789, 9.605], [-1.616, 7.284, 9.821], [-9.236, 7.284, 9.821], [-5.035, 3.512, 9.832], [-12.655, 3.512, 9.832], [-5.47, 7.227, 9.907], [-13.09, 7.227, 9.907], [-1.115, 3.585, 9.886], [-8.735, 3.585, 9.886], [-4.997, 5.517, 10.19], [-12.616, 5.517, 10.19], [-3.28, 3.38, 10.058], [-10.899, 3.38, 10.058], [-3.351, 0.192, 10.033], [-10.971, 0.192, 10.033], [-1.067, 1.796, 10.076], [-8.686, 1.796, 10.076], [-1.172, 7.16, 11.707], [-8.792, 7.16, 11.707], [-1.157, 3.978, 11.703], [-8.776, 3.978, 11.703], [-5.533, 3.433, 11.713], [-13.153, 3.433, 11.713], [-5.512, 0.277, 11.705], [-13.131, 0.277, 11.705], [-5.001, 5.64, 13.18], [-12.62, 5.64, 13.18], [-3.254, 0.377, 13.228], [-10.873, 0.377, 13.228], [-3.35, 3.508, 13.229], [-10.969, 3.508, 13.229], [-1.046, 1.931, 13.272], [-8.666, 1.931, 13.272], [-5.446, 3.93, 13.497], [-13.065, 3.93, 13.497], [-1.131, 0.16, 13.502], [-8.751, 0.16, 13.502], [-1.663, 3.876, 13.569], [-9.283, 3.876, 13.569], [-4.968, 0.214, 13.574], [-12.588, 0.214, 13.574], [-1.733, 5.657, 13.794], [-9.355, 5.657, 13.797], [-7.06, 7.234, 13.861], [-14.679, 7.237, 13.864], [-7.162, 4.088, 13.858], [-14.781, 4.086, 13.859], [-5.416, 1.934, 13.872], [-13.028, 1.938, 13.873], [-4.833, 4.007, 15.368], [-12.465, 4.019, 15.39], [-4.818, 7.215, 15.389], [-12.467, 7.215, 15.403], [-1.707, 0.31, 15.376], [-9.286, 0.311, 15.417], [-1.66, 3.457, 15.396], [-9.269, 3.463, 15.41], [-1.234, 5.583, 16.95], [-8.862, 5.588, 16.966], [-7.004, 3.548, 16.954], [-14.628, 3.556, 16.941], [-7.065, 7.625, 16.966], [-14.709, 7.598, 16.92], [-4.916, 1.872, 17.062], [-12.552, 1.866, 17.059], [-1.586, 7.419, 17.165], [-9.205, 7.408, 17.218], [-4.873, 3.742, 17.176], [-12.508, 3.739, 17.196], [-5.323, 7.432, 17.178], [-12.971, 7.438, 17.212], [-1.136, 3.685, 17.177], [-8.75, 3.676, 17.207], [-5.341, 5.578, 17.406], [-12.951, 5.579, 17.472], [-3.161, 3.904, 17.598], [-10.795, 3.891, 17.618], [-3.293, -0.169, 17.609], [-10.919, -0.15, 17.641], [-1.457, 1.862, 17.508], [-9.075, 1.873, 17.559], [-0.99, 7.182, 19.103], [-8.55, 7.159, 19.131], [-0.876, 3.986, 19.143], [-8.477, 4.069, 19.147], [-5.413, 3.599, 19.126], [-13.112, 3.486, 19.145], [-5.475, 0.193, 19.167], [-13.257, 0.263, 19.168], [-6.742, 5.634, 20.389], [-14.359, 5.598, 20.222], [-15.244, 7.338, 21.948], [-6.925, 7.788, 21.9], [-6.681, 3.411, 21.857], [-14.611, 3.732, 21.979], [-14.988, 1.875, 20.23], [-7.307, 1.917, 19.862], [-6.918, 3.794, 20.082], [-14.608, 3.725, 20.116], [-14.803, -0.005, 20.136], [-7.039, 0.1, 20.075], [-3.109, 7.06, 23.441], [-3.098, 2.111, 23.413], [-5.237, 0.713, 23.38], [-3.086, 4.594, 23.413], [-5.224, 3.213, 23.347], [-7.508, 1.725, 23.353], [-9.668, 0.313, 23.452], [-5.227, 5.674, 23.476], [-7.5, 4.221, 23.453], [-9.664, 2.79, 23.45], [-11.773, 1.418, 23.416], [-13.885, 0.032, 23.407], [-7.495, 6.635, 23.425], [-9.655, 5.273, 23.434], [-11.754, 3.899, 23.443], [-13.921, 2.484, 23.43], [-0.943, 1.059, 23.391], [-11.766, 6.369, 23.417], [-13.911, 4.995, 23.424], [-0.942, 3.517, 23.373], [-0.946, 5.992, 23.389], [-1.667, 7.296, 25.464], [-1.666, 2.337, 25.433], [-3.867, 0.912, 25.456], [-1.659, 4.82, 25.437], [-3.873, 3.388, 25.447], [-6.036, 1.983, 25.416], [-8.2, 0.562, 25.457], [-3.844, 5.865, 25.488], [-6.032, 4.455, 25.464], [-8.206, 3.011, 25.461], [-10.381, 1.609, 25.489], [-12.564, 0.209, 25.454], [-6.03, 6.94, 25.461], [-8.202, 5.506, 25.453], [-10.381, 4.091, 25.493], [-12.561, 2.684, 25.466], [-14.735, 1.283, 25.45], [-10.38, 6.568, 25.491], [-12.562, 5.166, 25.46], [-14.736, 3.758, 25.467], [-14.736, 6.231, 25.446], [-0.252, 0.078, 27.517], [-0.252, 2.556, 27.517], [-2.429, 1.14, 27.517], [-0.252, 5.033, 27.517], [-2.429, 3.617, 27.517], [-4.606, 2.202, 27.517], [-6.782, 0.786, 27.517], [-2.429, 6.095, 27.517], [-4.606, 4.679, 27.517], [-6.782, 3.264, 27.517], [-8.96, 1.848, 27.517], [-11.136, 0.432, 27.517], [-4.606, 7.157, 27.517], [-6.782, 5.741, 27.517], [-8.96, 4.325, 27.517], [-11.136, 2.91, 27.517], [-13.313, 1.494, 27.517], [-8.96, 6.803, 27.517], [-11.136, 5.387, 27.517], [-13.313, 3.971, 27.517], [-13.313, 6.449, 27.517], [-3.154, 7.275, 29.573], [-3.154, 2.32, 29.573], [-5.331, 0.904, 29.573], [-3.154, 4.797, 29.573], [-5.331, 3.382, 29.573], [-7.508, 1.966, 29.573], [-9.685, 0.55, 29.573], [-5.331, 5.859, 29.573], [-7.508, 4.443, 29.573], [-9.685, 3.028, 29.573], [-11.862, 1.612, 29.573], [-14.039, 0.196, 29.573], [-7.508, 6.921, 29.573], [-9.685, 5.505, 29.573], [-11.862, 4.089, 29.573], [-14.039, 2.674, 29.573], [-0.977, 1.258, 29.573], [-11.862, 6.567, 29.573], [-14.039, 5.151, 29.573], [-0.977, 3.735, 29.573], [-0.977, 6.213, 29.573]]}, "notes_on_the_results": {"warnings": ["The ceramic's top, from which the height is taken, is at its highest O, and 0.41 Å above the bare face's. Of the atoms in its outer 1 Å, 4 of 4 O have risen by 0.29 to 0.41 Å."]}, "run_times": ["search of a film's placings with PET-MAD (212 atoms): 276 s on 16 vCPUs (AMD EPYC).", "r²SCAN+rVV10 relaxation of a slab, 6 runs (84 to 212 atoms): 113 to 2,628 s each on 16 vCPUs (AMD EPYC, Intel Xeon).", "r²SCAN+rVV10 levels of a slab (212 atoms): 384 s on 16 vCPUs (Intel Xeon)."]}